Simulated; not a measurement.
{"formula": "Y2RuPtC", "space_group": "P4/mmm", "property": "plasma frequency and Fermi velocity", "method": {"name": "r²SCAN", "program": "The DFT code and BoltzTraP2 26.3.1", "known_error": "In our tests on 28 metals, its plasma frequencies missed the measured ones by 13% in the median and were mostly too high, most of all in the magnets Fe and FeSn, at 1.7 and 2.6 times the measured."}, "notes": ["BoltzTraP2 interpolated the bands from 288 irreducible k-points. The sums over the Fermi surface are at 300 K, without spin–orbit coupling. The plasma frequency is Drude's, unscreened. All electrons are taken to have one mean free path λ, which isn't calculated. Correlations that make electrons heavier are left out.", "These are the figures of the magnetic order that is given, and can change much with that order."], "caution": "The crystal's structure or ground state is in some doubt; see the notes after the results.", "structure": {"cell": {"a": 4.92, "c": 3.823}, "sites": [["Y", "2e", 0, 0.5, 0.5], ["Ru", "1a", 0, 0, 0], ["Pt", "1c", 0.5, 0.5, 0], ["C", "1b", 0, 0, 0.5]], "relaxed_in": "r²SCAN", "starting_structure": "a calculated one from the Alexandria database"}, "values": {"plasma_frequency_eV": 4.78, "rms_fermi_velocity_1e5_m_per_s": 6.1, "resistivity_times_mean_free_path_1e-16_ohm_m2": 13.9, "lowest_plasma_frequency_eV": 3.14, "highest_plasma_frequency_eV": 7.0, "resistivity_times_mean_free_path_along_best_axis_1e-16_ohm_m2": 6.83, "resistivity_times_mean_free_path_along_worst_axis_1e-16_ohm_m2": 29.1}, "ground_state": {"method": "r²SCAN", "program": "dft", "energy_above_hull_meV_per_atom": 95, "magnetic_order": "antiferromagnetic", "kind_of_order_is_decided_in_this_method": false}, "notes_on_the_results": {"notes": ["The plasma frequency is 3.14 eV in the ab plane and 7.00 along c, with a root mean square of 4.78. On their own k-mesh, these sums have 0.44 states per eV and atom at the Fermi level.", "The resistivity times λ is 29.1 × 10⁻¹⁶ Ω m² in the ab plane and 6.83 along c, with a harmonic mean of 13.9.", "The remaining notes are on the crystal's structure and ground state.", "The magnetic order is undecided, since the lowest states are too close to rank with confidence. Only some starts reach its moments, and DFT often gives such a metal moments that the real one lacks, so this one's may not be real."]}, "run_times": {"this_property": ["r²SCAN single point with band energies, 5 runs (10 atoms, 450 k-points, spin-polarised): from 19 s (bands at 54 k-points) to 39 s (bands at 320 k-points) on 16 vCPUs (Intel Xeon), summing to 2.5 min.", "BoltzTraP2, band interpolation and Boltzmann transport, 3 runs (10 atoms, 18 bands): from 11 s (288 irreducible k-points) to 14 s (120 irreducible k-points) on 4 vCPUs (AMD EPYC), summing to 39 s.", "Together these used 42 vCPU-minutes."]}}